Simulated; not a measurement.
{"formula": "Ba2Mg(BO3)2", "space_group": "R-3m", "property": "point defect", "of": {"defect": "Cr on Mg's site"}, "method": {"name": "r²SCAN supercell at one k-point, searched from several starting structures in PBEsol, corrected for its size, and set against HSE06's band edges", "program": "VASP 6.6.1, with our DFT code for the band edges and the permittivity, and pydefect 0.10.1 for the correction", "known_error": "Twenty-nine levels of Ti to Cu, nearly all in tetrahedral semiconductors, were 0.2 eV from measured ones on average, but both in gaps of over 3.5 eV were 0.8 too high; formation energies were 0.5 eV off for Schottky and Frenkel pairs, nearly all in halides, and a like calculation of neutral oxygen vacancies was 0.8 eV off."}, "notes": ["Charges from +4 to −4 were calculated, in a supercell of 66 atoms whose images lie 9.9 Å apart. There, at one mean-value k-point, away from Γ, VASP relaxed 55 defect structures with PBEsol, and then, with r²SCAN, the best at each charge that the defect held. A relaxation stops, often at its first step in the second functional, once it is predicted to gain under 4 meV more in the first or 8 meV in the second, and that gain is counted. One that runs out of steps may have up to 50 meV left. The size correction (after Kumagai and Oba) uses a static permittivity of 10.7 to 12.5 by axis.", "Only the nearest neighbours are listed, so longer bonds may be left out.", "The remaining notes are on the crystal's structure and ground state.", "The gap in r²SCAN is typically 20 to 30% too narrow, by our tests."], "caution": "Some of these results are doubtful; see the notes after them.", "values": {"stable_charges": null, "transition_levels": null, "formation_energy_with_fermi_level_at_valence_band_top_eV": null, "formation_energy_with_fermi_level_in_mid_gap_eV": null}, "structure": {"cell": {"a": 5.352, "c": 16.563}, "sites": [["Ba", "6c", 0, 0, 0.2238], ["Mg", "3a", 0, 0, 0], ["B", "6c", 0, 0, 0.4101], ["O", "18h", 0.1495, 0.8505, 0.5908]], "relaxed_in": "r²SCAN", "starting_structure": "a measured one from the Crystallography Open Database"}, "ground_state": {"method": "r²SCAN", "program": "our DFT code", "energy_above_hull_meV_per_atom": 0, "magnetic_order": "none"}, "notes_on_the_results": {"notes": ["The band edges are HSE06's, by our DFT code, 6.6 eV apart. Aligned by the mean electrostatic potential, HSE06's valence-band top lies 0.86 eV below r²SCAN's, and its conduction-band bottom 0.24 eV above r²SCAN's, whose gap is 5.50 eV with the supercell's settings. Unless it is said below, a deep level stays put while those edges move, so its depth changes by that edge's shift.", "The defect's levels aren't settled, since at a charge of +2 a run didn't finish or didn't settle.", "The study goes on without counting those runs of the defect, so none of the numbers below is settled. As the Fermi level rises through the gap, the defect's charge goes from +2 to +1, then 0, then −1, then −2, then −4. (+2/+1) lies 0.52 eV above the valence-band top and 6.09 eV below the conduction-band bottom. (+1/0) lies 3.76 eV above the valence-band top and 2.84 eV below the conduction-band bottom. (0/−1) lies 5.46 eV above the valence-band top and 1.15 eV below the conduction-band bottom. (−1/−2) lies 5.96 eV above the valence-band top and 0.64 eV below the conduction-band bottom. (−2/−4) lies 6.13 eV above the valence-band top and 0.48 eV below the conduction-band bottom. It takes more than one electron at once (negative U), and there the charge −3 lies 0.17 eV higher.", "At a charge of +2, with two unpaired electrons and 88% of the atoms' spin on one Cr, it has 6 O at 1.96 to 2.00 Å, where Mg had 6 O at 2.12 Å. At a charge of +1, with three unpaired electrons and 97% of the atoms' spin on one Cr, it has 6 O at 2.03 Å, where Mg had 6 O at 2.12 Å. At a charge of 0, with four unpaired electrons and 97% of the atoms' spin on one Cr, it has 6 O at 2.09 to 2.35 Å, where Mg had 6 O at 2.12 Å. At a charge of −1, with five unpaired electrons and 95% of the atoms' spin on one Cr, it has 6 O at 2.19 to 2.42 Å, where Mg had 6 O at 2.12 Å. At a charge of −2, with four unpaired electrons and 90% of the atoms' spin on one Cr, it has 4 O at 2.01 to 2.42 Å and 1 B at 2.33 Å, where Mg had 6 O at 2.12 Å (of which 2 O are now 2.96 to 3.16 Å away), and lies 0.9 Å off the site.", "Formation energy, not settled: 0.45 eV with the Fermi level in mid-gap (−3.37 eV at the valence-band top and −1.84 eV at the conduction-band bottom), under the conditions of growth that favour the defect most, with chemical potentials, counted from the elements at 0 K, of 0.00 eV for Cr and −2.17 eV for Mg, in equilibrium with elemental Cr and solid Ba₃Cr(BO₃)₃ (structure by analogy). Where the energy is below zero, the defect would form until it had moved the Fermi level.", "At a charge of 0 the defect can capture a hole from the valence-band top, which frees 3.76 eV. Its luminescence isn't settled, since its levels aren't, so these numbers are only for information. The atoms then move, by 3.0 amu^½ Å in mass-weighted distance, and give 1.62 eV to phonons, so the emission peaks at 2.14 eV. Of that relaxation, 0.47 eV is the correction for the cell's size, mostly for the ions' polarisation beyond it. The motion and its forces are only those within the cell. By the forces that set off that motion, the phonons' mean energy is 71 meV, and so the Huang–Rhys factor is 23. That makes the band 0.80 eV wide at half its height in the cold, and 0.85 eV at 300 K. The two states' parabolas cross 0.71 eV up, which is the classical barrier to capture without light. Any error in HSE06's gap passes into these energies.", "At a charge of +4 and +2 at least one starting structure didn't settle, or rearranged the whole cell, and is left out. Where Cr has a partly filled d or f shell, its levels are less sure, since r²SCAN misplaces such a shell. At a charge of +4 a state with two unpaired electrons lay lowest in PBEsol, but had some of its charge in a band. So the one that was kept, with no unpaired electrons, may be an excited state, and that charge more stable than it seems."]}, "run_times": {"this_property": ["Our DFT code, r²SCAN single point (11 atoms, 108 k-points): 3 s on 4 vCPUs (AMD EPYC 9R45).", "Our DFT code, HSE06 single point with band energies (11 atoms, 50 k-points, bands at 1 k-point): 16 s on 16 vCPUs (AMD EPYC).", "Our DFT code, r²SCAN single point with band energies (11 atoms, 196 k-points, bands at 4 k-points): 7 s on 4 vCPUs (AMD EPYC).", "Our DFT code, r²SCAN DFPT Γ-point phonons, permittivity and Born charges with their ground state (11 atoms, 108 k-points, further k-points of its own for the field's response): 48 s on 4 vCPUs (Intel Xeon 6975P-C).", "pydefect, finite-size charge corrections, 57 runs: 2 to 4 s each on 4 vCPUs (AMD EPYC), summing to 2.2 min.", "Its runs, timed or not, include those on the perfect crystal, and any on an element, but not those behind its hull of competing phases."]}}